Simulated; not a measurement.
{"formula": "K2Dy2USe6", "space_group": "C2/m", "property": "altermagnetism and spin splitting", "method": {"name": "r²SCAN+rVV10", "program": "our DFT code", "known_error": "Its classing of a given order agreed with a second analysis for all 137 antiferromagnets in our tests, so it is as sure as the calculated order and structure."}, "notes": ["The class leaves out the moments of the 4f electrons that are held in the core, and so holds only while those have no order of their own.", "The values leave out spin–orbit coupling.", "The remaining notes are on the crystal's structure and ground state.", "Dy is calculated as trivalent, with its 4f electrons held in the core, so their moment and levels are left out. Its PAW file is pslibrary's, regenerated with an added f projector that was set by agreement with VASP.", "A partly filled 5f shell has several states in r²SCAN, and a calculation can end in one that is up to 0.1 eV per atom above the lowest, with another gap and another ranking of the magnetic orders.", "The moments on uranium are the spins alone, without the orbital moment, which opposes the spin and is usually as large or larger. The real moments on uranium, and their order, may be quite different, or they may vanish.", "r²SCAN puts the filled 5f levels of uranium too high and the empty ones too low, so the real gap may be much wider than r²SCAN's.", "r²SCAN+rVV10 can choose the wrong magnetic order, or give one to a crystal that really has none."], "caution": "The crystal's structure or ground state is in some doubt; see the notes after the results.", "values": {"is_altermagnet_without_4f_moments": false, "largest_spin_moment_within_a_sphere_without_4f_moments_μB": 1.99}, "structure": {"cell": {"a": 7.164, "b": 12.446, "c": 8.029, "beta": 107.49}, "sites": [["K", "4g", 0, 0.1676, 0], ["Dy", "4h", 0, 0.3332, 0.5], ["U", "2c", 0, 0, 0.5], ["Se", "4i", 0.2629, 0, 0.2963], ["Se", "8j", 0.2341, 0.1661, 0.7043]], "relaxed_in": "r²SCAN+rVV10", "starting_structure": "a calculated one from the Alexandria database"}, "ground_state": {"method": "r²SCAN+rVV10", "program": "our DFT code", "energy_above_hull_meV_per_atom": 11, "magnetic_order_without_4f_moments": "antiferromagnetic"}, "notes_on_the_results": {"notes": ["In the calculated order, spins are opposed in all of the U–U pairs at 7.16 Å and in half at 7.18 Å. The real crystal's pattern can be another.", "It isn't an altermagnet, since a translation takes one spin's atoms to the other's, which makes the two spins' bands the same at every k-point. None of the orders that were searched is one.", "The remaining notes are on the crystal's structure and ground state.", "In its magnetic order, a distortion strains the crystal by up to 0.3%, which is averaged out in the structure that is given.", "A further run in VASP shows that spin–orbit coupling may open, close or invert a gap in the ground state."]}}